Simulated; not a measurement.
{"formula": "BaSrBi2O6", "space_group": "P2_1", "property": "lattice thermal conductivity", "of": {"temperature_K": 300}, "method": {"name": "the phonons' Boltzmann equation with three-phonon, four-phonon and isotope scattering, and wave-like tunnelling between branches, on forces from r²SCAN", "program": "The DFT code, phono3py 4.13 and FourPhonon 1.3, with our own scripts for the force constants", "known_error": "In our test of r²SCAN near 300 K on 7 crystals with such strongly damped phonons, it was typically a factor of 1.4 from the measured value, and mostly too low."}, "notes": ["Ba and Sr are ordered here on sites with like surroundings, over which a real sample may mix them at random. The conductivity is the ordered model's. Scattering by disorder is left out, so the disordered alloy's may be several times lower, above all where it mixes unlike masses.", "The conductivity is a mean over directions, for the perfect lattice as it is at 0 K, whether or not that survives to this temperature.", "The force constants were fitted to the forces in 142 randomly displaced supercells, with Born charges found by perturbation theory with r²SCAN.", "The strongest bonds set the cubic forces' share, which says little of a loosely held atom.", "The carriers' medians are weighted by the heat that each mode carries, and that of the free path needn't be the product of the other two. These medians follow whichever modes still carry the heat, so more scattering can raise them.", "Branches are counted from the lowest at each wavevector.", "The phonons' mesh has 315 wavevectors, and a listed mode's share of the heat is that of all its equivalent wavevectors together. The modes nearest Γ also stand for the longer waves that the mesh misses, so their shares, and those of the lowest frequencies, depend on the mesh.", "Tunnelling between branches is in the conductivity, and is left out of the shares of the heat and of the medians.", "An element's sites are numbered in the order in which the structure lists them.", "Wavevectors q are in the reciprocal axes of the conventional cell.", "The vibrations are calculated without spin–orbit coupling, which can shift them with such heavy atoms.", "The remaining notes are on the crystal's structure and ground state.", "With spin–orbit coupling a gap in r²SCAN is usually too narrow, so it needn't be nearer the real one than the gap without."], "caution": "Some of these results are doubtful; see the notes after them.", "structure": {"cell": {"a": 6.044, "b": 6.135, "c": 8.67, "beta": 90.56}, "sites": [["Ba", "2a", 0.2417, 0, 0.0014], ["Sr", "2a", 0.2616, 0.9242, 0.5], ["Bi", "2a", 0.2472, 0.4691, 0.2604], ["Bi", "2a", 0.2482, 0.4681, 0.7407], ["O", "2a", 0.0378, 0.7737, 0.7784], ["O", "2a", 0.0523, 0.7549, 0.2186], ["O", "2a", 0.1491, 0.5071, 0.4962], ["O", "2a", 0.3175, 0.4534, 0.0224], ["O", "2a", 0.4436, 0.193, 0.3128], ["O", "2a", 0.4763, 0.1717, 0.6884]], "relaxed_in": "r²SCAN", "starting_structure": "a guess, made by putting other elements into another crystal's structure, and relaxing or resizing it with learned potentials"}, "values": {"conductivity_W_per_m_K": 1.5, "conductivity_by_axis_W_per_m_K": {"a": 1.6, "b": 1.6, "c": 1.4}, "isotopically_pure_conductivity_W_per_m_K": 1.5, "conductivity_in_100_nm_grains_W_per_m_K": 1.3, "conductivity_by_axis_within_one_100_nm_grain_W_per_m_K": {"a": 1.4, "b": 1.4, "c": 1.2}, "frequency_below_which_heat_is_carried_in_100_nm_grains_cm-1": {"50%": 47, "90%": 389}, "percent_of_heat_by_the_lowest_three_branches_in_100_nm_grains": 62, "lattice_thermal_diffusivity_mm2_per_s": 0.68, "isochoric_heat_capacity_MJ_per_m3_K": 2.25, "heat_carriers": {"median_free_path_nm": 19, "median_speed_km_per_s": 2.4, "median_lifetime_ps": 7.2, "percent_of_heat_capacity_that_carries_half_the_heat": 0.39}, "frequency_below_which_heat_is_carried_cm-1": {"50%": 43, "90%": 345}, "percent_of_heat_by_frequency_cm-1": {"0 to 50": 62, "50 to 100": 18, "100 to 150": 5, "150 to 200": 1, "200 to 250": 1, "250 to 300": 2, "300 to 350": 1, "350 to 400": 3, "400 to 450": 4, "over 450": 2}, "percent_of_heat_by_branch": {"1": 20, "2": 24, "3": 26, "4": 1, "5": 1, "6": 1, "7 to 60": 27}, "modes_that_carry_the_most_heat": [{"branch": 3, "at": "q = (1/9, 0, 0)", "equivalent_wavevectors": 2, "frequency_cm-1": 29, "speed_km_per_s": 4.6, "lifetime_ps": 23, "percent_of_heat": 5.5}, {"branch": 3, "at": "q = (0, 1/7, 1/5)", "equivalent_wavevectors": 4, "frequency_cm-1": 51, "speed_km_per_s": 4.3, "lifetime_ps": 8.0, "percent_of_heat": 3.9}, {"branch": 3, "at": "q = (0, 1/7, 0)", "equivalent_wavevectors": 2, "frequency_cm-1": 37, "speed_km_per_s": 4.4, "lifetime_ps": 11, "percent_of_heat": 3.5}, {"branch": 3, "at": "q = (0, 0, 1/5)", "equivalent_wavevectors": 2, "frequency_cm-1": 34, "speed_km_per_s": 4.2, "lifetime_ps": 10, "percent_of_heat": 3.0}, {"branch": 2, "at": "q = (0, 0, 1/5)", "equivalent_wavevectors": 2, "frequency_cm-1": 20, "speed_km_per_s": 2.5, "lifetime_ps": 28, "percent_of_heat": 2.9}, {"branch": 3, "at": "q = (1/9, 1/7, 0)", "equivalent_wavevectors": 4, "frequency_cm-1": 47, "speed_km_per_s": 4.2, "lifetime_ps": 6.2, "percent_of_heat": 2.8}, {"branch": 1, "at": "q = (0, 0, 1/5)", "equivalent_wavevectors": 2, "frequency_cm-1": 18, "speed_km_per_s": 2.5, "lifetime_ps": 28, "percent_of_heat": 2.7}, {"branch": 1, "at": "q = (1/9, 0, 0)", "equivalent_wavevectors": 2, "frequency_cm-1": 15, "speed_km_per_s": 2.5, "lifetime_ps": 34, "percent_of_heat": 2.4}], "heat_capacity_weighted_anharmonic_linewidth_percent_of_frequency": 5.4, "cubic_forces_at_classical_thermal_displacements_percent_of_harmonic": 18, "four_phonon_percent_of_heat_carrying_phonons_scattering": 12, "tunnelling_percent_of_conductivity": 33}, "ground_state": {"method": "r²SCAN", "program": "dft", "energy_above_hull_meV_per_atom": 4, "magnetic_order": "none"}, "notes_on_the_results": {"notes": ["The conductivity would be 10% higher without four-phonon scattering, and unchanged in the relaxation-time approximation.", "Our own correction for the longest sound waves, which phono3py's mesh samples poorly, gives 12% of the conductivity.", "The grains' walls are taken to scatter every phonon. The conductivity in grains includes 0.51 W/(m K) of tunnelling, which was calculated again with the walls' scattering added to the modes' widths. The values by axis within one grain include tunnelling.", "Tunnelling isn't calculated again for the mean values without four-phonon scattering and with one isotope of each element, but is held at 0.51 W/(m K).", "By the fitted force constants, the lowest optical mode at Γ is 65 cm⁻¹, with 44% of its kinetic energy on Bi (35% on Bi1), 26% on Ba, 16% on O and 13% on Sr; and the lowest mode of the waves that double the cell, at q = (0, 1/2, 1/2), is 41 cm⁻¹, with 35% of its kinetic energy on Bi (34% on Bi2), 29% on Ba, 20% on O and 16% on Sr. A mode can be low because its atoms are heavy, so these shares needn't show which atom is held most loosely.", "At 300 K its phonons are strongly damped. Heat then also shifts their frequencies, which is left out, and can change the value by a third or more.", "A separate calculation of its harmonic spectrum, by frozen waves, found no imaginary mode at its own wavevectors.", "The remaining notes are on the crystal's structure and ground state.", "At its size, the gap in r²SCAN is typically 20 to 40% too narrow, by our tests, and can be under half the real one."]}, "run_times": {"this_property": ["Drawing of randomly displaced supercells: 3 s on 4 vCPUs (AMD EPYC).", "r²SCAN single point, 146 runs: from 7 s (80 atoms, 4 k-points) to 62 s (100 atoms, 2×2×2 k-mesh) on 16 vCPUs, summing to 44 min.", "r²SCAN DFPT permittivity and Born charges with their ground state (20 atoms, 72 k-points, 245-point k-mesh for the density and further k-points of its own for the field's response): 2.1 min on 16 vCPUs (AMD EPYC).", "phono3py and FourPhonon, phonon Boltzmann transport with three-phonon scattering and randomly sampled four-phonon processes, after a fit of force constants to given forces (20 atoms, 315 three-phonon q-points): 12 min on 16 vCPUs (AMD EPYC).", "Together these used 16 vCPU-hours."]}}